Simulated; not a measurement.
{"formula": "SrHBr", "space_group": "P4/nmm", "property": "electric field gradients and quadrupole couplings", "method": {"name": "r²SCAN", "program": "dft", "known_error": "In our tests on 74 crystals, 83 quadrupole couplings of various elements lay typically 10% from the measured ones, and within 25% four times in five, though small ones can be far off."}, "notes": ["The gradients are for atoms at rest. Vzz is the tensor's principal value of largest size. A coupling is the size of eQVzz/h, for the isotope's tabulated quadrupole moment Q (Stone, IAEA, INDC(NDS)-0833, 2021).", "Our tests had no ²H.", "The remaining notes are on the crystal's structure and ground state.", "The gap in r²SCAN is typically 20 to 30% too narrow, by our tests."], "structure": {"origin_choice": 2, "cell": {"a": 4.225, "c": 7.329}, "sites": [["Sr", "2c", 0.25, 0.25, 0.1866], ["H", "2a", 0.75, 0.25, 0], ["Br", "2c", 0.25, 0.25, 0.6531]], "relaxed_in": "r²SCAN", "starting_structure": "a calculated one from the Materials Project"}, "values": {"sites": {"Sr": {"Vzz_1e21_V_per_m2": 2.22, "asymmetry": 0.0, "isotope": "87Sr", "quadrupole_coupling_size_MHz": 16.4, "highest_NQR_line_MHz": 2.73}, "H": {"Vzz_1e21_V_per_m2": -0.019, "asymmetry": 0.0, "isotope": "2H", "quadrupole_coupling_size_MHz": 0.0013, "highest_NQR_line_MHz": 0.001}, "Br": {"Vzz_1e21_V_per_m2": -1.77, "asymmetry": 0.0, "Vzz_axis": "along c (towards a neighbouring Sr)", "isotope": "79Br", "quadrupole_coupling_size_MHz": 13.2, "highest_NQR_line_MHz": 6.62}}}, "ground_state": {"method": "r²SCAN", "program": "dft", "energy_above_hull_meV_per_atom": 0, "magnetic_order": "none"}, "notes_on_the_results": {"notes": ["By Löwdin's projections, Br's p orbital along the axis of Vzz holds 1.80 electrons, and the two across it 1.79 each on average. These counts move charge from anions to cations, so they compare only between sites with like neighbours, and to about 0.03 electron. In our tests an imbalance of under 0.2 electron followed the gradient poorly."]}, "run_times": {"this_property": ["r²SCAN single point with electric field gradients (6 atoms, 294 k-points): 4 s on 4 vCPUs (AMD EPYC).", "r²SCAN single point (6 atoms, 294 k-points): 5 s on 4 vCPUs (AMD EPYC).", "Together these used 36 vCPU-seconds."]}}